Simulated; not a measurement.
{"formula": "CeAgCl5", "space_group": "C2/c", "property": "band gap", "method": {"name": "HSE06, without phonons or spin–orbit coupling, but for the values that name the coupling", "program": "dft", "known_error": "In our three tests on gaps that end in an empty f level, HSE06 without spin–orbit coupling lay 0 to 1.1 eV above the measured optical gap."}, "notes": ["The change that spin–orbit coupling makes to the gap is from HSE06 made self-consistent with it.", "Coordinates of k are in the reciprocal axes of the conventional cell."], "structure": {"cell": {"a": 6.673, "b": 12.624, "c": 9.635, "beta": 107.26}, "sites": [["Ag", "4e", 0, 0.0082, 0.25], ["Ce", "4c", 0.25, 0.25, 0], ["Cl", "4e", 0, 0.6619, 0.25], ["Cl", "8f", 0.0636, 0.1414, 0.4645], ["Cl", "8f", 0.1583, 0.4077, 0.1418]], "relaxed_in": "r²SCAN+rVV10", "starting_structure": "a calculated one from the Alexandria database"}, "values": {"band_gap_eV": 2.11, "gap_type": "indirect, but nearly direct", "valence_top_at": "zone-boundary point k = (0, 1, 0)", "conduction_bottom_at": "Γ", "least_direct_gap_eV": 2.13, "least_direct_gap_at": "zone-boundary point k = (0, 1, 0)", "band_gap_with_spin_orbit_eV": 1.95, "least_direct_gap_with_spin_orbit_eV": 1.97}, "ground_state": {"method": "r²SCAN+rVV10", "program": "dft", "energy_above_hull_meV_per_atom": 47, "band_gap_eV": 0.94, "magnetic_order": "none"}, "run_times": {"this_property": ["HSE06 single point with band energies, 2 runs (14 atoms): 2.1 min (12 k-points, bands at 5 k-points) and 4.4 min (45 k-points, bands at 6 k-points) on 16 vCPUs.", "r²SCAN+SOC single point with band energies (14 atoms, 40 k-points, with a search for the band edges over many further k-points): 25 s on 16 vCPUs (AMD EPYC).", "HSE06+SOC single point with band energies (14 atoms, 12 k-points, bands at 1 k-point): 11 min on 16 vCPUs (Intel Xeon).", "r²SCAN single point, 2 runs (14 atoms): 9 s (24 k-points) and 23 s (96 k-points) on 4 vCPUs (Intel Xeon).", "r²SCAN single point with band energies, 2 runs (14 atoms, 80 k-points): 8 s (bands at 33 k-points) and 16 s (bands at 126 k-points) on 16 vCPUs (AMD EPYC).", "Together these used 5.0 vCPU-hours."]}}